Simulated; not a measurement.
{"film": "amorphous In–Zn oxide (In:Zn = 1:2)", "defect": "an oxygen vacancy", "method": "Plane-wave PAW DFT in VASP 6.6.1, with the potentials In_d, Ga_d_GW, Zn, O and H, at 450 eV, in a periodic amorphous cell of about 72 metal atoms, made self-consistent at the one k-point (¼, ¼, ¼). Each run begins with a rough one in PBEsol, which in a charged cell gives a BRMIX warning, as it starts from neutral atoms. Every run is a single point at a structure that r²SCAN relaxed in our DFT code, in a cell that a learned potential had quenched. A defect's structure is a minimum from a search about one site. It needn't be the lowest there, nor its charge the stable one. The cell has one defect for about 100 O, and a uniform background cancels any charge. Its O are matched to the perfect film's by the least movement, which also names any vacant site, and a distance from the defect is from the nearest of that site and its H. r²SCAN and LAK are meta-GGAs, and HSE06 is a screened hybrid. A quadrupole coupling, as NMR sees it, is C_Q = eQV_zz/h, where V_zz is the largest principal value in size of the electric field gradient at the nucleus, with the atoms at rest and no spin. η is that tensor's asymmetry, from 0 to 1, and near 1 the sign of C_Q means little. Q is 2.85783 for ²H, −25.58 for ¹⁷O, 772 for ¹¹⁵In, 107 for ⁷¹Ga and 122 for ⁶⁷Zn, in mb (Pyykkö, Mol. Phys. 116, 1328, 2018), the last good to 8%. The cores are frozen, so their polarisation is left out. The atoms described are any H, any hydroxyl's O, the nearest metal to any H on metal and, where electrons are trapped, the nearby metal or pair of metals whose spheres gain most s electrons in r²SCAN. Beside an H, those must also match the metals that hold the electrons in our DFT code. If that leaves no O or no metal, the most changed one is added, which is that within 4 Å whose 1s level the defect moves most, up or down. In, Ga and Zn count as bonded to O within 2.65, 2.35 and 2.5 Å, and to H within 2.45, 2.2 and 2.25, and H to O within 1.3.", "film's_making": "The film is modelled by 7 cubic, periodic and stoichiometric cells of 156 atoms, with no surface and no hydrogen of their own. A learned potential cooled each from a melt, at 10 K/ps from 1,900 to 700 K, at no pressure. 1 more of this film's cells was dropped for beginning to crystallise. r²SCAN relaxed the cells to zero pressure, though a cube keeps a shear stress of about 1 GPa, and aged them: it put a vacancy (neutral, and +2) or a proton at each O, or a hydride beside each metal atom, relaxed, undid that and relaxed again, and kept any form that was over 0.04 eV lower with no O–O or metal–metal bond. A wider search can still find lower ones. A sputtered or ALD film isn't made so, and its structure may differ.", "known_errors": "Against PySCF's r²SCAN with all electrons in 11 small molecules, the gradients at In, Ga and Zn were on average 10 to 12% too small with the usual potentials, and 2 to 4% with semicore ones, which free the next s and p shells. With either they were about 4% too small at O, and 3% too large at H. In four cells of amorphous InGaZnO₄, semicore potentials raised In's by 10%, Ga's by 9% and Zn's by 4%. No value here is corrected for that. In five defects' cells with the usual potentials, a cutoff of 600 eV or four k-points moved an element's in r²SCAN by under 1% on average. No larger cell was tried, and no second code has repeated a film.", "lab_check": "Against seven measured couplings of Zn, Ga and O in crystalline oxides and hydroxides, r²SCAN's median miss was 20%, which misses our bar of 15%, LAK's 20% and HSE06's 18%. r²SCAN's were 20 to 26% too small at three Ga, 43% at the one Zn, and up to 17% too large at three O. With semicore potentials, which we tried afterwards, its median miss was 18%. We found none at In or H, or in a film.", "series": "Quadrupole couplings: oxygen vacancies in amorphous In–Zn oxide (In:Zn = 1:2)", "cell": {"name": "cell 4, site 141", "atoms_with_no_defect": "In24 Zn48 O84", "side_Å": 12.48, "film's_density_g/cm³": 6.17}, "charge": "+2", "metals_about_the_vacant_site_in_the_perfect_film": "InZn3", "atoms_within_4_Å_of_the_defect_or_described_below,_by_their_numbers_in_this_cell,_xyz_in_Å": "the vacant site: 0.00 0.00 0.00; Zn 25: -1.21 1.39 -0.85; Zn 45: -1.24 -0.39 1.63; O 76: -0.56 -2.02 0.50; O 89: -0.92 -0.17 -1.99; Zn 54: 2.24 1.14 0.01; O 112: 2.54 -0.74 0.14; O 74: -2.50 0.74 0.52; In 4: -0.47 -2.23 -1.55; In 18: 1.50 -1.92 1.51; O 104: -0.56 1.22 2.59; O 143: 1.76 1.43 -1.85; Zn 59: 1.06 -0.04 -2.96; O 92: -1.05 3.10 0.16; O 123: 0.25 -1.28 3.03; Zn 33: 0.11 2.85 1.76; O 94: 1.39 -1.90 -2.41; O 103: 1.98 2.70 1.09; Zn 62: -2.22 -2.84 1.17; O 84: -2.57 2.19 -2.06; Zn 38: 3.19 -1.73 -1.63", "about_this_form": ["The film doesn't go back once this defect is undone, so its changes include a lasting rearrangement."], "nuclei": [{"nucleus": "¹⁷O of atom 89", "is": "the most changed O within 4 Å", "neighbours_(and_how_many_O_each_metal_has)": "Zn at 1.96 Å (4 O), In at 2.15 Å (5 O), In at 2.15 Å (4 O), Zn at 2.21 Å (5 O)", "from_the_defect_Å": 2.2, "in_the_perfect_film": "In at 2.04 Å (5 O), In at 2.10 Å (6 O), In at 2.20 Å (5 O), Zn at 2.40 Å (5 O)", "moved_from_there_Å": 1.43, "in_the_perfect_film_in_r²SCAN": {"C_Q_MHz": 4.54, "η": 0.49}, "C_Q_MHz": {"r²SCAN": 3.19, "LAK": 3.04, "HSE06": 3.34}, "η": {"r²SCAN": 0.55, "LAK": 0.54, "HSE06": 0.53}}, {"nucleus": "⁶⁷Zn of atom 54", "is": "the most changed metal within 4 Å", "neighbours": "O at 1.92, 1.92 and 1.94 Å; nearest metal Zn at 2.86 Å", "from_the_defect_Å": 2.52, "in_the_perfect_film": "O at 1.95, 1.96, 1.98 and 1.98 Å; nearest metal Zn at 3.06 Å", "moved_from_there_Å": 0.58, "in_the_perfect_film_in_r²SCAN": {"C_Q_MHz": -10.1, "η": 0.59}, "C_Q_MHz": {"r²SCAN": 46.7, "LAK": 47.6, "HSE06": 47.1}, "η": {"r²SCAN": 0.35, "LAK": 0.34, "HSE06": 0.38}}], "other_atoms_within_4_Å": {"columns": "the atom (and its neighbours), its distance from the defect in Å, C_Q in MHz in the perfect film in r²SCAN, the same here in r²SCAN, LAK and HSE06, and η here in r²SCAN", "rows": ["Zn 25 (4 O, was 5 O) 2.03 -28.7 -17.7 -17.9 -18.9 0.79", "Zn 45 (5 O) 2.09 -16.8 17.3 17.7 17.3 0.28", "O 76 (In2Zn2) 2.15 2.08 3.01 2.84 3.15 0.38", "O 112 (InZn3) 2.65 3.51 4.02 3.82 4.21 0.44", "O 74 (In2Zn2, was In2Zn3) 2.65 2.63 2.78 2.64 2.91 0.44", "In 4 (4 O, was 5 O) 2.76 187 209 208 222 0.46", "In 18 (5 O) 2.86 -149 -161 -160 -171 0.93", "O 104 (InZn3) 2.92 2.82 2.30 2.27 2.34 0.88", "O 143 (InZn3) 2.93 -1.68 -2.50 -2.38 -2.55 0.53", "Zn 59 (5 O, was 4 O) 3.15 14.7 14.4 14.9 14.9 0.71", "O 92 (In2Zn2) 3.27 2.35 -1.82 -1.70 -2.00 0.61", "O 123 (In2Zn2) 3.30 -3.95 -4.02 -3.81 -4.21 0.54", "Zn 33 (4 O) 3.35 -10.2 12.8 13.0 12.9 0.77", "O 94 (InZn3) 3.37 -3.26 -2.99 -2.81 -3.22 0.68", "O 103 (InZn3) 3.52 -1.81 -1.64 -1.65 -1.73 0.36", "Zn 62 (4 O) 3.79 -14.1 -18.1 -18.4 -19.0 0.08", "O 84 (In2Zn2, was InZn2) 3.96 2.93 1.42 1.39 1.46 0.69", "Zn 38 (4 O) 3.98 20.7 25.0 25.7 25.3 0.35"]}, "run_times": ["r²SCAN ground state, with core levels and field gradients, in VASP, 2 runs (155 to 156 atoms): 622 to 675 s each on 16 vCPUs (AMD EPYC).", "LAK ground state, with core levels and field gradients, in VASP (155 atoms): 534 s on 16 vCPUs (AMD EPYC).", "HSE06 ground state, with core levels and field gradients, in VASP (155 atoms): 2,267 s on 16 vCPUs (AMD EPYC)."]}